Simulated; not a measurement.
{"formula": "Ce4TiO4Te4", "space_group": "C2/m", "property": "relaxed structure and formation energy", "method": {"name": "r²SCAN", "program": "dft", "known_error": "On compounds other than oxides and halides in our tests, it missed measured formation enthalpies by 0.06 eV per atom and volumes by 1.6% on average. Its competing phases and elements may have used any of our builds. Put on one zero, their energies agreed within 0.13 meV per atom in nine of ten, but about one magnetic run in fifty ended in another state."}, "notes": ["A learned potential took the relaxation's first steps, and DFT finished it. No distortion of lower symmetry was looked for, except any that an order of spins or orbitals brings, so the crystal may be unstable against one.", "The values with spin–orbit coupling rest on a further run, with no atom moved and the spins started along c. All the others leave it out.", "The hull is built from a list of measured and predicted phases of these elements, in the same method. Most of those were relaxed by a learned potential and then loosely by DFT, which in a few left the potential's cell as it was.", "In our tests the cohesive energies of 22 transition metals missed by 0.4 eV per atom on average, and a compound carries its elements' errors in proportion.", "The states at the Fermi level are averaged over about 0.1 eV.", "A label such as Ce1 counts that element's sites, in the structure's order.", "Our list of phases has no other structure of this formula, so none was compared.", "r²SCAN leaves the 4f electron of trivalent Ce at the Fermi level, which can make an insulator a metal. A partly filled 4f shell has several states in r²SCAN, and a calculation can end in one that is up to 0.1 eV per atom above the lowest.", "r²SCAN can give a metal moments that are too large, or that the real one lacks, and can choose the wrong order.", "The moment on Ce is the spin alone, without the orbital moment, which opposes the spin and is usually larger."], "caution": "Some of these results are doubtful; see the notes after them.", "values": {"formation_energy_eV_per_atom": -2.703, "energy_above_hull_meV_per_atom": 0, "cohesive_energy_eV_per_atom": 5.86, "band_gap_eV": 0.0, "states_at_fermi_level_per_eV_per_atom": 0.71, "unenhanced_sommerfeld_coefficient_mJ_per_K2_per_mol_of_atoms": 1.68, "density_g_per_cm3": 6.42, "volume_Å3_per_atom": 23.53, "magnetic_order": "ferromagnetic", "kind_of_order_is_decided_in_this_method": false, "net_moment_μB_per_formula_unit": 4.0, "formation_energy_with_spin_orbit_eV_per_atom": -2.698, "band_gap_with_spin_orbit_eV": 0.0, "states_at_fermi_level_with_spin_orbit_per_eV_per_atom": 0.69, "dimensions_of_bonding": 3, "is_polar": false, "nearest_neighbours_Å": {"Ti–O": 1.94, "Ce–O": 2.33, "Ti–Te": 2.89, "Ce–Te": 3.24}, "neighbours": {"Ce1": "4 O (2 at 2.36, 1 at 2.38 and 1 at 2.50 Å) and 4 Te (2 at 3.32 and 2 at 3.41 Å) [CeO₄Te₄ square antiprism; 1 more Te at 4.24 Å]", "Ce2": "3 O (1 at 2.33 and 2 at 2.41 Å) and 5 Te (1 at 3.24, 2 at 3.38 and 2 at 3.42 Å) [CeO₃Te₅ square antiprism; 1 more Te at 4.16 Å]", "Ti": "2 O at 1.94 Å (180° apart) and 4 Te at 2.89 Å [TiO₂Te₄ octahedron]", "O1": "1 Ti at 1.94 Å and 3 Ce (2 at 2.41 and 1 at 2.50 Å)", "O2": "4 Ce (1 at 2.33, 2 at 2.36 and 1 at 2.38 Å)", "Te1": "6 Ce (2 at 3.32, 2 at 3.38 and 2 at 3.42 Å)", "Te2": "2 Ti at 2.89 Å (88° apart) and 3 Ce (1 at 3.24 and 2 at 3.41 Å)"}, "shortest_distances_of_other_pairs_Å": {"Ce–Ti": 3.62, "Ce–Ce": 3.75}, "lowest_mixture_of_other_formulas": [{"formula": "Ce2Te3", "space_group": "Pnma", "share_of_atoms": 0.433, "formation_energy_eV_per_atom": -1.769, "structure_is_from": "the Materials Project"}, {"formula": "Ce2Ti4O11", "space_group": "C2/c", "share_of_atoms": 0.327, "formation_energy_eV_per_atom": -3.512, "structure_is_by_analogy": true}, {"formula": "Ce2O2Te", "space_group": "I4/mmm", "share_of_atoms": 0.24, "formation_energy_eV_per_atom": -3.214, "structure_is_from": "the Materials Project"}], "energy_above_that_mixture_meV_per_atom": -17}, "structure": {"cell": {"a": 17.178, "b": 4.014, "c": 10.077, "beta": 118.3}, "sites": [["Ce", "4i", 0.2181, 0, 0.3247], ["Ce", "4i", 0.4667, 0, 0.6694], ["Ti", "2a", 0, 0, 0], ["O", "4i", 0.054, 0, 0.2185], ["O", "4i", 0.3154, 0, 0.5894], ["Te", "4i", 0.1184, 0, 0.6374], ["Te", "4i", 0.3756, 0, 0.9859]], "relaxed_in": "r²SCAN", "before_relaxation": {"source": "a guess, made by putting other elements into another crystal's structure, and relaxing or resizing it with learned potentials", "space_group": "C2/m", "cell": {"a": 17.094, "b": 4.005, "c": 10.097, "beta": 118.65}, "sites": [["Ce", "4i", 0.2172, 0, 0.324], ["Ce", "4i", 0.4678, 0, 0.6699], ["Ti", "2a", 0, 0, 0], ["O", "4i", 0.0541, 0, 0.2204], ["O", "4i", 0.3151, 0, 0.589], ["Te", "4i", 0.1189, 0, 0.6394], ["Te", "4i", 0.3751, 0, 0.9849]]}}, "notes_on_the_results": {"notes": ["Through its 4 O and 4 Te, Ce1 shares faces with 3 Ce and 1 Ti, edges with 5 Ce, and corners with 6 Ce and 2 Ti. Through its 3 O and 5 Te, Ce2 shares faces with 4 Ce, edges with 5 Ce and 2 Ti, and corners with 6 Ce. Through its 2 O and 4 Te, Ti shares faces with 2 Ce, edges with 4 Ce and 2 Ti, and corners with 4 Ce.", "The formation energy is relative to fcc Ce, ω-Ti (lower in r²SCAN than its usual form), O₂ molecules and trigonal Te.", "The relaxed crystal is itself among the listed phases, one built by analogy with a form of Gd₄TiO₄Se₄.", "The magnetic order is undecided, since the lowest states are too close to rank with confidence.", "Any gap is under 0.05 eV, as the valence and conduction bands touch or nearly do."]}, "run_times": {"relaxation_and_ground_state": ["The learned potential PET-MAD, first guess at the structure, which DFT may not use (13 atoms): 17 s on 4 vCPUs (AMD EPYC).", "r²SCAN single point (13 atoms, 36 k-points, spin-polarised): 5.5 min on 4 vCPUs (Intel Xeon).", "r²SCAN single point, 27 runs (spin-polarised): from 35 s (13 atoms, 144 k-points, light settings) to 80 min (26 atoms, 80 k-points, light settings) on 16 vCPUs, summing to 5.8 h.", "r²SCAN single point, 3 runs (26 atoms, 216 k-points, spin-polarised): 9.2 to 76 min each on 32 vCPUs (Intel Xeon), summing to 2.4 h.", "r²SCAN relaxation, with its SCF unconverged (13 atoms, 144 k-points, spin-polarised): 3.6 min on 16 vCPUs (Intel Xeon).", "r²SCAN relaxation (13 atoms, 144 k-points, spin-polarised, 8 steps): 35 min on 16 vCPUs (Intel Xeon).", "r²SCAN single point (13 atoms, 144 k-points, light settings): 30 s on 4 vCPUs (Intel Xeon).", "r²SCAN single point, 8 runs (26 atoms, spin-polarised, light settings): from 31 s (72 k-points) to 2.1 min (96 k-points) on 16 vCPUs, summing to 11 min.", "r²SCAN single point, with its SCF unconverged, 4 runs (spin-polarised): from 3.0 min (13 atoms, 144 k-points, light settings) to 30 min (26 atoms, 216 k-points) on 16 vCPUs, summing to 55 min.", "r²SCAN single point with band energies, 2 runs (13 atoms, 432 k-points, spin-polarised): 9.0 min (bands at 225 k-points) and 19 min (bands at 18 k-points) on 16 vCPUs.", "r²SCAN single point with density of states (13 atoms, 81 k-points, 648-point k-mesh for the density of states, spin-polarised): 4.7 min on 16 vCPUs (Intel Xeon).", "r²SCAN+SOC single point with density of states (13 atoms, 81 k-points, 648-point k-mesh for the density of states): 30 min on 16 vCPUs (Intel Xeon).", "Together these used 216 vCPU-hours."]}}